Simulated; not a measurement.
{"formula": "Pd3Au2Zn", "space_group": "Cmmm", "property": "plasma frequency and Fermi velocity", "method": {"name": "r²SCAN", "program": "The DFT code and BoltzTraP2 26.3.1", "known_error": "In our tests on 28 metals, its plasma frequencies missed the measured ones by 13% in the median and were mostly too high, most of all in the magnets Fe and FeSn, at 1.7 and 2.6 times the measured."}, "notes": ["BoltzTraP2 interpolated the bands from 360 irreducible k-points. The sums over the Fermi surface are at 300 K, without spin–orbit coupling. The plasma frequency is Drude's, unscreened. All electrons are taken to have one mean free path λ, which isn't calculated. Correlations that make electrons heavier are left out."], "structure": {"cell": {"a": 4.504, "b": 13.368, "c": 3.1}, "sites": [["Pd", "2a", 0, 0, 0], ["Pd", "4i", 0, 0.3483, 0], ["Au", "4j", 0, 0.1723, 0.5], ["Zn", "2c", 0.5, 0, 0.5]], "relaxed_in": "r²SCAN", "starting_structure": "a calculated one from the Alexandria database"}, "values": {"plasma_frequency_eV": 5.48, "rms_fermi_velocity_1e5_m_per_s": 9.75, "resistivity_times_mean_free_path_1e-16_ohm_m2": 16.3, "lowest_plasma_frequency_eV": 5.01, "highest_plasma_frequency_eV": 5.95, "resistivity_times_mean_free_path_along_best_axis_1e-16_ohm_m2": 13.3, "resistivity_times_mean_free_path_along_worst_axis_1e-16_ohm_m2": 18.6}, "ground_state": {"method": "r²SCAN", "program": "dft", "energy_above_hull_meV_per_atom": 10, "magnetic_order": "none"}, "notes_on_the_results": {"notes": ["The plasma frequency is 5.95 eV along c, 5.44 along b and 5.01 along a, with a root mean square of 5.48. On their own k-mesh, these sums have 0.19 states per eV and atom at the Fermi level.", "The resistivity times λ is 13.3 × 10⁻¹⁶ Ω m² along c, 17.9 along b and 18.6 along a, with a harmonic mean of 16.3."]}, "run_times": {"this_property": ["r²SCAN single point with band energies, 2 runs (6 atoms, 432 k-points): 17 s (bands at 140 k-points) and 27 s (bands at 320 k-points) on 4 vCPUs (AMD EPYC).", "r²SCAN single point with band energies (6 atoms, 432 k-points, bands at 360 k-points): 15 s on 16 vCPUs (AMD EPYC).", "BoltzTraP2, band interpolation and Boltzmann transport, 2 runs (6 atoms, 5 bands): 16 s (360 irreducible k-points) and 17 s (140 irreducible k-points) on 4 vCPUs (AMD EPYC).", "Together these used 9.1 vCPU-minutes."]}}